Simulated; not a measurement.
{"formula": "CaMg2Zn6", "space_group": "Immm", "property": "orbital make-up of the electronic states", "method": {"name": "r²SCAN, with Löwdin's projections of the states", "program": "our DFT code", "known_error": "In our tests on 61 crystals, our DFT code and VASP agreed within 0.05 eV on a centre and 1 point on a share nine times in ten, but another choice of orbitals often changes a share by 10 to 60% of itself, and typically moves a centre by 0.1 eV, or by 0.3 for an early metal's d and 0.7 for a metal's p."}, "notes": ["Our DFT code projects the states on free atoms' orbitals, made orthogonal by Löwdin's method, and our own script averages over energy, so counts and shares are approximate.", "A shell's centre is the mean energy of the middle 80% of its filled states, over all its element's atoms, and its marks are the means around their 10% and 90% points. Its count includes its share of the bonds, so a formally empty shell has one too.", "In our tests against measurement (in arXiv:1505.05245 and arXiv:2007.11150), r²SCAN put the d states of Zn and Cd 1.6 to 3.2 eV too high.", "Energies are from the Fermi level, and states are counted down to −17 eV. A shell may have gaps between its marks, so its centre is a mean and needn't be a level. Weight in a distant band can pull a mark far out, and the centre too.", "Densities of states are of both spins, and are converged to about 5%, except beside narrow peaks and in dips. Those at the Fermi level are averaged over about 0.1 eV, so beside a steep edge they take in its tail.", "The empty d shell of Ca is projected on for the shares, and not for the counts.", "The d shell of Ca is wide enough to take in part of the neighbours' states, so its weight at the Fermi level can be too high."], "caution": "Some of these results are doubtful; see the notes after them.", "structure": {"cell": {"a": 3.365, "b": 7.5, "c": 13.091}, "sites": [["Ca", "2a", 0, 0, 0], ["Mg", "4j", 0.5, 0, 0.3592], ["Zn", "4h", 0, 0.1691, 0.5], ["Zn", "8l", 0, 0.3178, 0.3228]], "relaxed_in": "r²SCAN", "starting_structure": "a calculated one from the Alexandria database"}, "values": {"filled_shells": {"Zn 3d": {"electrons_per_atom": 10.0, "centre_eV": -7.41, "lower_mark_eV": -7.8, "upper_mark_eV": -7.0}}, "states_at_the_fermi_level_per_eV_per_atom": 0.33, "mean_states_per_eV_per_atom_in_ranges_from_the_fermi_level": {"−1.5 to 0 eV": 0.38, "−0.3 to 0 eV": 0.4, "0 to 0.3 eV": 0.27, "0 to 1.5 eV": 0.3}, "shares_at_the_fermi_level_percent": {"Ca 3d": 15, "Zn 3d": 1, "the rest": 84}, "states_at_the_fermi_level_per_eV_per_atom_of_its_element": {"Ca 3d": 0.45, "Zn 3d": 0.004}}, "ground_state": {"method": "r²SCAN", "program": "our DFT code", "energy_above_hull_meV_per_atom": 106, "magnetic_order": "none"}, "notes_on_the_results": {"notes": ["Within 1.5 eV of the Fermi level the density of states, per eV and atom and averaged over about 0.1 eV, is highest (0.43) at −0.20 eV. Within 1.5 eV of the Fermi level it is lowest (0.25) at +0.40 eV.", "The rest of the states lies in shells that aren't named, such as most elements' outer s, or in no orbital, as between the atoms. At the Fermi level it is so large that the named shells are a poor description. Most metals' empty p shells aren't projected on, so their neighbours' counts and shares take in part of that weight."]}, "run_times": {"this_property": ["Our DFT code, r²SCAN single point with density of states, 2 runs (9 atoms, 11×11×11 k-mesh, 20×20×20 k-mesh for the density of states): 75 s to 1.8 min each on 16 vCPUs (Intel Xeon).", "Of these, the runs added for the analysis of the shells (methods run: r²SCAN) used 28 vCPU-minutes.", "Of these, the runs added for the analysis of the Fermi level (methods run: r²SCAN) used 20 vCPU-minutes.", "A calculation may also rest on runs that weren't added for it."]}}